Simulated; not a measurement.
{"formula": "Mn6VO12", "space_group": "R-3", "property": "plasma frequency and Fermi velocity", "method": {"name": "r²SCAN+U (U = 1.7 eV on Mn and 1 eV on V)", "program": "The DFT code and BoltzTraP2 26.3.1", "known_error": "In our tests on 28 metals, its plasma frequencies missed the measured ones by 13% in the median and were mostly too high, most of all in the magnets Fe and FeSn, at 1.7 and 2.6 times the measured."}, "notes": ["BoltzTraP2 interpolated the bands from 586 irreducible k-points. The sums over the Fermi surface are at 300 K, without spin–orbit coupling. The plasma frequency is Drude's, unscreened. All electrons are taken to have one mean free path λ, which isn't calculated. Correlations that make electrons heavier are left out.", "These figures depend on the U, and this method can leave a real Mott insulator metallic.", "These are the figures of the magnetic order that is given, and can change much with that order.", "The remaining notes are on the crystal's structure and ground state.", "r²SCAN+U can choose the wrong magnetic order, or give one to a crystal that really has none."], "caution": "Some of these results are doubtful; see the notes after them.", "values": {"plasma_frequency_eV": 0.96, "rms_fermi_velocity_1e5_m_per_s": 1.06, "resistivity_times_mean_free_path_1e-16_ohm_m2": 63.0, "lowest_plasma_frequency_eV": 0.95, "highest_plasma_frequency_eV": 0.96, "resistivity_times_mean_free_path_along_best_axis_1e-16_ohm_m2": 62.7, "resistivity_times_mean_free_path_along_worst_axis_1e-16_ohm_m2": 63.2, "spin_polarisation_of_current_percent": 100}, "structure": {"cell": {"a": 8.865, "c": 8.287}, "sites": [["Mn", "18f", 0.0358, 0.2554, 0.6503], ["V", "3a", 0, 0, 0], ["O", "18f", 0.0094, 0.1806, 0.8762], ["O", "18f", 0.0118, 0.2139, 0.3897]], "relaxed_in": "r²SCAN+U (U = 1.7 eV on Mn and 1 eV on V)", "starting_structure": "a calculated one from the Alexandria database"}, "ground_state": {"method": "r²SCAN+U", "program": "dft", "energy_above_hull_meV_per_atom": 92, "magnetic_order": "ferromagnetic", "kind_of_order_is_decided_in_this_method": false}, "notes_on_the_results": {"notes": ["The plasma frequency is 0.96 eV in the ab plane and 0.95 along c, with a root mean square of 0.96.", "The resistivity times λ is 63.2 × 10⁻¹⁶ Ω m² in the ab plane and 62.7 along c, with a harmonic mean of 63.0.", "The mean plasma frequency is 0.96 eV for the majority spin and 0.00 eV for the minority spin, which add in squares. In these sums the two spins have 0.31 and 0.00 states per eV and atom. With one relaxation time, the current's spin polarisation is 100%, in favour of the majority spin.", "In this method it has few carriers, whose number rests on a slight overlap of the bands, so these figures are only rough.", "The remaining notes are on the crystal's structure and ground state.", "The search of magnetic orders also led to another form, with space group P-1 and 9.98 Å³ per atom, which is 7 meV per atom lower, and which the energy above the hull doesn't count.", "The V ions lie on a symmetry axis and, by a rough count from the net moment, may have their d level partly filled, and no run started from a Jahn–Teller distortion that alternates from ion to ion. So r²SCAN+U could have missed a gap that needs such a distortion, or an order of the orbitals or charges.", "The crystal comes out as a metal with its U, which suits insulators: a U favours moments, and an order of charges or orbitals that would open a gap can be missed."]}, "run_times": {"this_property": ["r²SCAN+U single point with band energies, 6 runs (19 atoms, 540 k-points, spin-polarised): from 27 s (bands at 78 k-points) to 61 s (bands at 320 k-points) on 16 vCPUs (AMD EPYC), summing to 4.6 min.", "BoltzTraP2, band interpolation and Boltzmann transport, 3 runs (19 atoms, 7 bands): from 3 s (78 irreducible k-points) to 5 s (222 irreducible k-points) on 4 vCPUs (AMD EPYC), summing to 12 s.", "Together these used 74 vCPU-minutes."]}}